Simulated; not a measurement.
{"formula": "SrNpTiO6", "space_group": "P-31c", "property": "magnetic ground state among collinear orders", "method": {"name": "r²SCAN", "program": "dft", "known_error": "On compounds of Ce, Yb and the actinides in our tests, it told rightly whether a magnet has a net moment or is an antiferromagnet in 29 of 41, and gave moments to 30 of 43 that have no magnetic order."}, "notes": ["The moments are spins alone, and a site's is that within a sphere whose radius is about 0.4 of its atom's shortest bond.", "The values with spin–orbit coupling rest on a further run, with no atom moved and the spins started along c. All the others leave it out. A small change in an actinide's spin doesn't show that the coupling matters little.", "A partly filled 5f shell has several states in r²SCAN, and a calculation can end in one that is up to 0.1 eV per atom above the lowest, with another gap and another ranking of the magnetic orders.", "The moments on neptunium are the spins alone, without the orbital moment, which opposes the spin and is usually as large or larger. The real moments on neptunium, and their order, may be quite different, or they may vanish.", "r²SCAN puts the filled 5f levels of neptunium too high and the empty ones too low, so the real gap may be much wider than r²SCAN's, as it was by 1.5 to 2 eV in our tests of three dioxides.", "With spin–orbit coupling a gap in r²SCAN is usually too narrow, so it needn't be nearer the real one than the gap without."], "caution": "Some of these results are doubtful; see the notes after them.", "structure": {"cell": {"a": 5.408, "c": 10.494}, "sites": [["Sr", "2b", 0, 0, 0], ["Np", "2c", "1/3", "2/3", 0.25], ["Ti", "2d", "2/3", "1/3", 0.25], ["O", "12i", 0.0122, 0.3799, 0.6477]], "relaxed_in": "r²SCAN", "starting_structure": "a calculated one from the Alexandria database"}, "values": {"magnetic_order": "ferromagnetic", "kind_of_order_is_decided_in_this_method": false, "net_moment_μB_per_formula_unit": 1.0, "magnetisation_T": 0.088, "site_moments_μB": {"Np": 1.01, "O": -0.04}, "with_spin_orbit": {"sizes_of_spin_moments_μB": {"Np": 0.93}, "net_spin_moment_μB_per_formula_unit": 0.94}, "without_it_on_the_same_k_points": {"sizes_of_spin_moments_μB": {"Np": 1.01}, "net_spin_moment_μB_per_formula_unit": 1.0}, "list_of_orders": [{"order": "spins opposed in 2/3 of the Np–Np pairs at 5.41 Å and 1/3 at 6.11 Å", "energy_meV_per_magnetic_atom": -0.1}, {"order": "spins opposed in 2/3 of the Np–Np pairs at 5.41 Å and half at 6.11 Å", "energy_meV_per_magnetic_atom": -0.1}, {"order": "spins opposed in 2/3 of the Np–Np pairs at 5.41 Å and 2/3 at 6.11 Å", "energy_meV_per_magnetic_atom": -0.1}, {"order": "parallel spins", "energy_meV_per_magnetic_atom": 0}]}, "ground_state": {"method": "r²SCAN", "program": "dft", "energy_above_hull_meV_per_atom": 37}, "notes_on_the_results": {"notes": ["By their coarse meshes of k-points, the list's energies can be several meV off.", "The lowest orders that were compared lie within 1 meV per magnetic atom of each other, so in this method the crystal would order only below about 10 K, if at all, unless other pairs of spins couple more strongly.", "The magnetic order is undecided, since the lowest states are too close to rank with confidence. One of them has opposed spins and no net moment, and the values are for another.", "This is the lowest state found from seven collinear starts. The list's distances and energies, per Np, are from rougher runs with fewer k-points, on the structure relaxed from parallel spins. The differences below zero are too small for those runs to tell, and the lowest had no final run. The list leaves out further states, from 0.0 up."]}}